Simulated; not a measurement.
{"formula": "LaIrIn4", "space_group": "Cmcm", "property": "plasma frequency and Fermi velocity", "method": {"name": "r²SCAN", "program": "The DFT code and BoltzTraP2 26.3.1", "known_error": "In our tests on 28 metals, its plasma frequencies missed the measured ones by 13% in the median and were mostly too high, most of all in the magnets Fe and FeSn, at 1.7 and 2.6 times the measured."}, "notes": ["BoltzTraP2 interpolated the bands from 352 irreducible k-points. The sums over the Fermi surface are at 300 K, without spin–orbit coupling. The plasma frequency is Drude's, unscreened. All electrons are taken to have one mean free path λ, which isn't calculated. Correlations that make electrons heavier are left out."], "structure": {"cell": {"a": 4.538, "b": 17.007, "c": 7.426}, "sites": [["La", "4c", 0, 0.3747, 0.25], ["Ir", "4c", 0, 0.7264, 0.25], ["In", "4a", 0, 0, 0], ["In", "4c", 0, 0.5701, 0.25], ["In", "8f", 0, 0.1856, 0.0507]], "relaxed_in": "r²SCAN", "starting_structure": "a calculated one from the Alexandria database"}, "values": {"plasma_frequency_eV": 4.16, "rms_fermi_velocity_1e5_m_per_s": 6.78, "resistivity_times_mean_free_path_1e-16_ohm_m2": 20.3, "lowest_plasma_frequency_eV": 3.02, "highest_plasma_frequency_eV": 5.06, "resistivity_times_mean_free_path_along_best_axis_1e-16_ohm_m2": 13.5, "resistivity_times_mean_free_path_along_worst_axis_1e-16_ohm_m2": 34.8}, "ground_state": {"method": "r²SCAN", "program": "dft", "energy_above_hull_meV_per_atom": 0, "magnetic_order": "none"}, "notes_on_the_results": {"notes": ["The plasma frequency is 5.06 eV along a, 4.15 along c and 3.02 along b, with a root mean square of 4.16. On their own k-mesh, these sums have 0.34 states per eV and atom at the Fermi level.", "The resistivity times λ is 13.5 × 10⁻¹⁶ Ω m² along a, 22.3 along c and 34.8 along b, with a harmonic mean of 20.3."]}, "run_times": {"this_property": ["r²SCAN single point with band energies, 5 runs (12 atoms, 162 k-points): from 11 s (bands at 70 k-points) to 24 s (bands at 320 k-points) on 16 vCPUs (AMD EPYC), summing to 89 s.", "BoltzTraP2, band interpolation and Boltzmann transport, 3 runs (12 atoms, 6 bands): from 4 s (136 irreducible k-points) to 6 s (352 irreducible k-points) on 4 vCPUs (AMD EPYC), summing to 15 s.", "Together these used 25 vCPU-minutes."]}}